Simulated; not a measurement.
{"formula": "MgHfRhPt", "space_group": "F-43m", "property": "relaxed structure and formation energy", "method": {"name": "r²SCAN", "program": "dft", "known_error": "On alloys and other crystals with few anions or none in our tests, it missed measured formation enthalpies by 0.05 eV per atom and volumes by 1.5% on average. Its competing phases and elements may have used any of our builds. Put on one zero, their energies agreed within 0.13 meV per atom in nine of ten, but about one magnetic run in fifty ended in another state."}, "notes": ["A learned potential took the relaxation's first steps, and DFT finished it. No distortion of lower symmetry was looked for, except any that an order of spins or orbitals brings, so the crystal may be unstable against one.", "The values with spin–orbit coupling rest on a further run, with no atom moved. All the others leave it out.", "The hull is built from a list of measured and predicted phases of these elements, in the same method. Most of those were relaxed by a learned potential and then loosely by DFT, which in a few left the potential's cell as it was.", "In our tests the cohesive energies of 22 transition metals missed by 0.4 eV per atom on average, and a compound carries its elements' errors in proportion.", "The states at the Fermi level are averaged over about 0.1 eV.", "Our list of phases has no other structure of this formula, so none was compared."], "caution": "Some of these results are doubtful; see the notes after them.", "structure": {"cell": {"a": 6.404}, "sites": [["Mg", "4a", 0, 0, 0], ["Hf", "4b", 0.5, 0.5, 0.5], ["Rh", "4c", 0.25, 0.25, 0.25], ["Pt", "4d", 0.75, 0.75, 0.75]], "relaxed_in": "r²SCAN", "before_relaxation": {"source": "a calculated one from the Alexandria database", "space_group": "F-43m", "cell": {"a": 6.446}, "sites": [["Mg", "4a", 0, 0, 0], ["Hf", "4b", 0.5, 0.5, 0.5], ["Rh", "4c", 0.25, 0.25, 0.25], ["Pt", "4d", 0.75, 0.75, 0.75]]}}, "values": {"formation_energy_eV_per_atom": -0.958, "energy_above_hull_meV_per_atom": 28, "cohesive_energy_eV_per_atom": 5.76, "band_gap_eV": 0.0, "states_at_fermi_level_per_eV_per_atom": 0.59, "unenhanced_sommerfeld_coefficient_mJ_per_K2_per_mol_of_atoms": 1.4, "density_g_per_cm3": 12.66, "volume_Å3_per_atom": 16.42, "magnetic_order": "none", "list_of_orders": [{"order": "parallel spins (0.2 μB on Rh)", "energy_meV_per_magnetic_atom": -3.7}, {"order": "no moments", "energy_meV_per_magnetic_atom": 0}], "formation_energy_with_spin_orbit_eV_per_atom": -0.954, "band_gap_with_spin_orbit_eV": 0.0, "states_at_fermi_level_with_spin_orbit_per_eV_per_atom": 0.58, "dimensions_of_bonding": 3, "is_polar": false, "nearest_neighbours_Å": {"Hf–Rh": 2.77, "Mg–Pt": 2.77, "Mg–Rh": 2.77}, "neighbours": {"Mg": "4 Rh at 2.77 Å, 4 Pt at 2.77 Å and 6 Hf at 3.20 Å", "Hf": "4 Rh at 2.77 Å, 4 Pt at 2.77 Å and 6 Mg at 3.20 Å", "Rh": "4 Hf at 2.77 Å, 4 Mg at 2.77 Å and 6 Pt at 3.20 Å", "Pt": "4 Mg at 2.77 Å, 4 Hf at 2.77 Å and 6 Rh at 3.20 Å"}, "lowest_mixture_of_other_formulas": [{"formula": "MgHfRh2", "space_group": "Fm-3m", "share_of_atoms": 0.5, "formation_energy_eV_per_atom": -0.906, "structure_is_from": "the Materials Project"}, {"formula": "Mg5HfPt6", "space_group": "Cmmm", "share_of_atoms": 0.3, "formation_energy_eV_per_atom": -0.962, "structure_is_from": "Alexandria"}, {"formula": "HfPt", "space_group": "Cmcm", "share_of_atoms": 0.2, "formation_energy_eV_per_atom": -1.221, "structure_is_from": "the Materials Project"}], "energy_above_that_mixture_meV_per_atom": 28}, "notes_on_the_results": {"notes": ["In a separate calculation of its elastic constants at 0 K, a strain lowered the structure's energy, so it came out mechanically unstable. These values are for it undistorted.", "The formation energy is relative to hcp Mg, hcp Hf, fcc Rh and fcc Pt.", "This is the lowest state found from eight collinear starts. The list's distances and energies, per Rh, are from rougher runs with fewer k-points, on the structure relaxed from parallel spins. With the two compared states relaxed and with the full k-points, the lowest of them loses its moments."]}, "run_times": {"relaxation_and_ground_state": ["The learned potential PET-MAD, first guess at the structure, which DFT may not use (4 atoms): 14 s on 4 vCPUs (AMD EPYC).", "r²SCAN single point, 12 runs: from 5 s (4 atoms, 8×8×8 k-mesh, light settings) to 22 s (8 atoms, 256 k-points, spin-polarised, light settings) on 4 vCPUs (AMD EPYC), summing to 1.9 min.", "r²SCAN relaxation, 2 runs (4 atoms, 4 steps): 9 s (8×8×8 k-mesh) and 20 s (15×15×15 k-mesh) on 4 vCPUs (AMD EPYC).", "r²SCAN relaxation, 4 runs (4 atoms, 15×15×15 k-mesh, spin-polarised, 4 steps): 13 to 18 s each on 16 vCPUs (AMD EPYC), summing to 63 s.", "r²SCAN single point with band energies (4 atoms, 9×9×9 k-mesh, bands at 132 k-points): 12 s on 4 vCPUs (AMD EPYC).", "r²SCAN single point with density of states (4 atoms, 13×13×13 k-mesh): 13 s on 4 vCPUs (AMD EPYC).", "r²SCAN+SOC single point with density of states (4 atoms, 13×13×13 k-mesh): 12 s on 16 vCPUs (AMD EPYC).", "Together these used 32 vCPU-minutes."]}}